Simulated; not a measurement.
{"material": "CaIrSi3", "space_group": "I4mm (107)", "method": "Plane-wave PAW DFT in our DFT code, on a perfect, fully ordered crystal, which may really be disordered, or stable only at another pressure or temperature. The main method, r²SCAN, relaxed it at 0 K within its space group, and searched its primitive cell for a lower electronic or magnetic state. Its Fermi surface is in r²SCAN, PBEsol, LAK (the meta-GGA of Lebeda, Aschebrock and Kümmel), HSE06 and r²SCAN with spin–orbit coupling, all from that structure and any moments, with no further search. Spin–orbit coupling is left out unless it's named. The interpolated bands were cut into sheets at a row of energies, for a thermal mean at 295 K, and Chambers's formula was summed over the electrons' semiclassical orbits on them, without magnetic breakdown. Except in any section on phonons, the scattering isn't calculated. Every state is assumed to have either the same mean free path λ or the same relaxation time, whose size then cancels from the weak-field Hall coefficient. In r²SCAN with spin–orbit coupling the sheets are the program's coarser ones, since the run with the usual ones failed. The Hall tensors for assumed scattering in r²SCAN with spin–orbit coupling, at 295 K, and any bands' parts of them, come instead from further runs, in which our own code summed the weak-field limit of Chambers's formula over the sheets' triangles, with no orbits. Those sheets were cut at the usual accuracy, though in r²SCAN with spin–orbit coupling without the program's optional refinement.", "definitions": "The Hall tensor R is that of E = (R B) × J, and is negative for electrons. Its mean is a third of its trace. The Hall density is 1/|eR|, from that mean, and counts the carriers only for a single round pocket. ρλ is the resistivity times an equal path, and its mean is that of the mean conductivity. The Hall mobility is the size of the mean R over the mean resistivity, so in an anisotropic metal it mixes directions. It's left out where the anisotropy is extreme, or puts it above the mobility for every choice of axes. The ballistic conductance is per area of the named plane. x lies along a, y in the plane of a and b, and z at right angles to both.", "tests": "Our tests, as shares of a Hall tensor's largest component (or of 0.5e-10 m³/C, if that is more), for assumed scattering: in the main method, finer meshes and sheets moved about 4,000 metals' tensors at 0 K by a median 0.3%, about one in 100 by over 10%, and the worst by 56%. Our own sum over the triangles stands in for the orbits where the usual sheets failed, where ρλ differs over tenfold between directions, or where the tensors at 0 and 295 K lie very far apart. In PBEsol, VASP with BoltzTraP2 repeated 131 cells of up to 8 atoms within a median 2.5% for equal paths and 5% for equal times, though a tenth were over about 20% off, and the worst 73%. The finer settings moved the mean transverse magnetoresistance at 100 T nm by a median 0.3% of itself and up to 20%, where it's over 0.001%. HSE06's k-mesh is twice as coarse as the others', and neither it nor the phonons' meshes were tested.", "lab_check": "Our Hall coefficients missed their lab check, which was fixed beforehand for equal paths. In 15 nonmagnetic compounds at room temperature, two of them silicides and none an aluminide, the main method's differed from the measured ones by a median 59%, with one sign wrong, and 5 of 14 elements' signs were wrong too. For equal times the compounds' differed by 57%, with no sign wrong. With the phonons' own scattering they differed by 39%, with no sign wrong, in the 14 that gave a value. Most of the measurements are of films or were read off figures, and three doubtful ones were left out. Other studies of three of our worst misses, which we looked for only afterwards, differ from those used by up to tenfold and lie nearer to ours, so these figures may overstate our errors up to twofold.", "series": ["Crystals in I4mm with 1 Ir, 1+2 Si and 1 X in the primitive cell: Hall coefficients"], "with_the_phonons'_scattering": "Its phonons weren't calculated, so its stability is unchecked too.", "Hall_coefficient_at_295_K_for_assumed_scattering_1e-10_m3_C": {"r²SCAN": {"equal_mean_free_paths": {"field along a": 3.09, "field along c": -0.05, "mean": 2.04}, "equal_relaxation_times": {"field along a": 2.9, "field along c": 0.278, "mean": 2.03}}, "PBEsol": {"equal_mean_free_paths": {"field along a": 2.85, "field along c": 0.404, "mean": 2.04}, "equal_relaxation_times": {"field along a": 2.89, "field along c": 1.19, "mean": 2.33}}, "LAK": {"equal_mean_free_paths": {"field along a": 3.23, "field along c": -0.601, "mean": 1.95}, "equal_relaxation_times": {"field along a": 2.99, "field along c": -0.663, "mean": 1.77}}, "HSE06": {"equal_mean_free_paths": {"field along a": 3.65, "field along c": -0.112, "mean": 2.4}, "equal_relaxation_times": {"field along a": 3.35, "field along c": 0.145, "mean": 2.28}}, "r²SCAN with spin–orbit coupling": {"equal_mean_free_paths": {"field along a": 3.05, "field along c": -1.27, "mean": 1.61}, "equal_relaxation_times": {"field along a": 3.08, "field along c": -1.14, "mean": 1.67}}}, "its_mean_for_equal_paths": {"sign": "All 5 methods with a value have it positive, though they share that assumption.", "range_across_methods_1e-10_m3_C": 0.79, "as_percent_of_their_mean_size": 39.0}, "from_that_mean": {"r²SCAN": {"sign": "as of holes", "Hall_density_1e22_per_cm3": 3.05, "Hall_density_per_atom": 0.529, "Hall_mobility_for_each_nm_of_path_cm2_V_s": 1.31}, "PBEsol": {"sign": "as of holes", "Hall_density_1e22_per_cm3": 3.06, "Hall_density_per_atom": 0.53, "Hall_mobility_for_each_nm_of_path_cm2_V_s": 1.31}, "LAK": {"sign": "as of holes", "Hall_density_1e22_per_cm3": 3.2, "Hall_density_per_atom": 0.553, "Hall_mobility_for_each_nm_of_path_cm2_V_s": 1.25}, "HSE06": {"sign": "as of holes", "Hall_density_1e22_per_cm3": 2.6, "Hall_density_per_atom": 0.45, "Hall_mobility_for_each_nm_of_path_cm2_V_s": 1.5}, "r²SCAN with spin–orbit coupling": {"sign": "as of holes", "Hall_density_1e22_per_cm3": 3.88, "Hall_density_per_atom": 0.671, "Hall_mobility_for_each_nm_of_path_cm2_V_s": 1.01}}, "by_band_in_r²SCAN_for_equal_paths": {"about": "The bands near the Fermi level, upwards in energy, but for those with next to no part. Two that a screw axis sticks together on a face of the zone count as one.", "bands": [{"percent_of_the_conductivity": 1.0, "part_of_the_mean_Hall_coefficient_1e-10_m3_C": 0.617}, {"percent_of_the_conductivity": 25.3, "part_of_the_mean_Hall_coefficient_1e-10_m3_C": 1.53}, {"percent_of_the_conductivity": 69.0, "part_of_the_mean_Hall_coefficient_1e-10_m3_C": 1.15}, {"percent_of_the_conductivity": 4.8, "part_of_the_mean_Hall_coefficient_1e-10_m3_C": -1.25}]}, "magnetoresistance": {"about": "The rise of the resistivity in a field, in % and to no finer than 0.001, for equal paths. It depends only on the field times the path. A mean is over fields and currents along x, y and z. These values have no lab check.", "transverse_mean": {"r²SCAN": {"100 T nm": 1.3, "1000 T nm": 35.0}, "PBEsol": {"100 T nm": 1.4, "1000 T nm": 36.0}, "LAK": {"100 T nm": 1.2, "1000 T nm": 34.0}, "HSE06": {"100 T nm": 1.3, "1000 T nm": 32.0}, "r²SCAN with spin–orbit coupling": {"100 T nm": 1.2, "1000 T nm": 33.0}}, "longitudinal_mean": {"r²SCAN": {"100 T nm": 0.46, "1000 T nm": 13.0}, "PBEsol": {"100 T nm": 0.48, "1000 T nm": 14.0}, "LAK": {"100 T nm": 0.43, "1000 T nm": 13.0}, "HSE06": {"100 T nm": 0.43, "1000 T nm": 13.0}, "r²SCAN with spin–orbit coupling": {"100 T nm": 0.48, "1000 T nm": 13.0}}, "in_r²SCAN_at_100_T_nm": {"field along x": {"current along x": 0.52, "current along y": 1.7, "current along z": 0.73}, "field along y": {"current along x": 1.7, "current along y": 0.52, "current along z": 0.73}, "field along z": {"current along x": 1.5, "current along y": 1.5, "current along z": 0.33}}}, "Fermi_surface": {"r²SCAN": {"rho_lambda_1e-16_ohm_m2": {"along a": 17.3, "along c": 13.1, "mean": 15.6}, "mean_speed_1e5_m_s": 6.33, "ballistic_conductance_1e15_S_m2": {"(001)": 0.517, "(100)": 0.439, "(110)": 0.451, "(101)": 0.468, "(111)": 0.457}}, "PBEsol": {"rho_lambda_1e-16_ohm_m2": {"along a": 17.2, "along c": 13.1, "mean": 15.6}, "mean_speed_1e5_m_s": 6.12, "ballistic_conductance_1e15_S_m2": {"(001)": 0.518, "(100)": 0.439, "(110)": 0.452, "(101)": 0.469, "(111)": 0.457}}, "LAK": {"rho_lambda_1e-16_ohm_m2": {"along a": 17.2, "along c": 13.2, "mean": 15.6}, "mean_speed_1e5_m_s": 6.39, "ballistic_conductance_1e15_S_m2": {"(001)": 0.516, "(100)": 0.438, "(110)": 0.453, "(101)": 0.466, "(111)": 0.457}}, "HSE06": {"rho_lambda_1e-16_ohm_m2": {"along a": 17.5, "along c": 13.7, "mean": 16.0}, "mean_speed_1e5_m_s": 6.98, "ballistic_conductance_1e15_S_m2": {"(001)": 0.499, "(100)": 0.431, "(110)": 0.445, "(101)": 0.456, "(111)": 0.448}}, "r²SCAN with spin–orbit coupling": {"rho_lambda_1e-16_ohm_m2": {"along a": 17.7, "along c": 13.3, "mean": 16.0}, "mean_speed_1e5_m_s": 6.1, "ballistic_conductance_1e15_S_m2": {"(001)": 0.506, "(100)": 0.428, "(110)": 0.44, "(101)": 0.457, "(111)": 0.446}}}, "at_0_K": {"Hall_coefficient_1e-10_m3_C": {"r²SCAN": {"equal_mean_free_paths": {"field along a": 3.12, "field along c": 0.292, "mean": 2.17}, "equal_relaxation_times": {"field along a": 2.92, "field along c": 0.78, "mean": 2.21}}}, "largest_change_of_a_component_with_finer_meshes_and_sheets_in_r²SCAN": {"equal_mean_free_paths": {"1e-10_m3_C": 0.002, "percent_of_the_largest_component": 0.1}, "equal_relaxation_times": {"1e-10_m3_C": 0.002, "percent_of_the_largest_component": 0.1}}}, "copper_calculated_likewise": {"Hall_coefficient_at_295_K_1e-10_m3_C": {"with_the_phonons'_scattering": {"r²SCAN": -0.399, "PBEsol": -0.389, "RPBE": -0.477}, "equal_mean_free_paths": {"r²SCAN": -0.357, "PBEsol": -0.358, "LAK": -0.35, "HSE06": -0.375}, "equal_relaxation_times": {"r²SCAN": -0.452, "PBEsol": -0.453, "LAK": -0.444, "HSE06": -0.472}}, "transverse_magnetoresistance_at_100_T_nm_percent": {"r²SCAN": 0.027, "PBEsol": 0.027, "LAK": 0.027, "HSE06": 0.028}}, "structure_in_r²SCAN": {"conventional_cell": {"lengths_A": [4.1861, 4.1861, 9.8766], "angles_deg": [90.0, 90.0, 90.0]}, "primitive_vectors_A": [[-2.0931, 2.0931, 4.9383], [2.0931, -2.0931, 4.9383], [2.0931, 2.0931, -4.9383]], "fractional_sites": [["Ca", 0.0, 0.0, 0.0], ["Ir", 0.3523, 0.3523, 0.0], ["Si", 0.5902, 0.5902, 0.0], ["Si", 0.7406, 0.2406, 0.5], ["Si", 0.2406, 0.7406, 0.5]]}, "run_times": ["r²SCAN relaxation of the crystal, with a search for lower electronic states, in our DFT code (5 atoms): 1,072 s on 32 vCPUs (Intel Xeon).", "r²SCAN Fermi sheets at 295 K, with their orbits in a magnetic field, in our DFT code (5 atoms): 221 s on 16 vCPUs (Intel Xeon).", "r²SCAN Fermi sheets at 0 K, with their orbits in a magnetic field, in our DFT code, 2 runs (5 atoms): 42 to 105 s each on 16 vCPUs (Intel Xeon).", "PBEsol Fermi sheets at 295 K, with their orbits in a magnetic field, in our DFT code (5 atoms): 195 s on 16 vCPUs (Intel Xeon).", "LAK Fermi sheets at 295 K, with their orbits in a magnetic field, in our DFT code (5 atoms): 166 s on 16 vCPUs (AMD EPYC 9755).", "HSE06 Fermi sheets at 295 K, with their orbits in a magnetic field, in our DFT code (5 atoms): 95 s on 16 vCPUs (AMD EPYC).", "r²SCAN with spin–orbit coupling Fermi sheets at 295 K, with their orbits in a magnetic field, in our DFT code, in which at least one calculation stopped for want of memory: 159 s on 16 vCPUs (Intel Xeon).", "r²SCAN with spin–orbit coupling Fermi sheets at 295 K, with their orbits in a magnetic field, in our DFT code (5 atoms): 108 s on 16 vCPUs (Intel Xeon).", "r²SCAN with spin–orbit coupling Fermi sheets at 295 K, for the sum over their triangles, in our DFT code (5 atoms): 74 s on 16 vCPUs (AMD EPYC)."]}